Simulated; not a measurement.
{"formula": "Ti4C2SbAs", "space_group": "P-6m2", "property": "plasma frequency and Fermi velocity", "method": {"name": "r²SCAN", "program": "The DFT code and BoltzTraP2 26.3.1", "known_error": "In our tests on 28 metals, its plasma frequencies missed the measured ones by 13% in the median and were mostly too high, most of all in the magnets Fe and FeSn, at 1.7 and 2.6 times the measured."}, "notes": ["BoltzTraP2 interpolated the bands from 176 irreducible k-points. The sums over the Fermi surface are at 300 K, without spin–orbit coupling. The plasma frequency is Drude's, unscreened. All electrons are taken to have one mean free path λ, which isn't calculated. Correlations that make electrons heavier are left out."], "values": {"plasma_frequency_eV": 3.77, "rms_fermi_velocity_1e5_m_per_s": 3.68, "resistivity_times_mean_free_path_1e-16_ohm_m2": 13.5, "lowest_plasma_frequency_eV": 2.62, "highest_plasma_frequency_eV": 4.23, "resistivity_times_mean_free_path_along_best_axis_1e-16_ohm_m2": 10.8, "resistivity_times_mean_free_path_along_worst_axis_1e-16_ohm_m2": 26.2}, "structure": {"cell": {"a": 3.219, "c": 12.547}, "sites": [["Ti", "2g", 0, 0, 0.3541], ["Ti", "2h", "1/3", "2/3", 0.1768], ["C", "2i", "2/3", "1/3", 0.2635], ["Sb", "1a", 0, 0, 0], ["As", "1d", "1/3", "2/3", 0.5]], "relaxed_in": "r²SCAN", "starting_structure": "a calculated one from the Open Quantum Materials Database"}, "ground_state": {"method": "r²SCAN", "program": "dft", "energy_above_hull_meV_per_atom": 22, "magnetic_order": "none"}, "notes_on_the_results": {"notes": ["The plasma frequency is 4.23 eV in the ab plane and 2.62 along c, with a root mean square of 3.77. On their own k-mesh, these sums have 0.57 states per eV and atom at the Fermi level.", "The resistivity times λ is 10.8 × 10⁻¹⁶ Ω m² in the ab plane and 26.2 along c, with a harmonic mean of 13.5."]}, "run_times": {"this_property": ["r²SCAN single point with band energies, 2 runs (8 atoms, 576 k-points): 25 s (bands at 176 k-points) and 28 s (bands at 72 k-points) on 4 vCPUs (AMD EPYC).", "r²SCAN single point with band energies (8 atoms, 576 k-points, bands at 320 k-points): 14 s on 16 vCPUs (AMD EPYC).", "BoltzTraP2, band interpolation and Boltzmann transport, 2 runs (8 atoms, 7 bands): 4 s (72 irreducible k-points) and 4 s (176 irreducible k-points) on 4 vCPUs (AMD EPYC).", "Together these used 7.8 vCPU-minutes."]}}